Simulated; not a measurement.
{"formula": "C15H9NO2", "space_group": "P-1", "property": "electric field gradients and quadrupole couplings", "method": {"name": "r²SCAN+rVV10", "program": "dft", "known_error": "In our tests on 74 crystals, 83 quadrupole couplings of various elements lay typically 10% from the measured ones, and within 25% four times in five, though small ones can be far off."}, "notes": ["The gradients are for atoms at rest. Vzz is the tensor's principal value of largest size. A coupling is the size of eQVzz/h, for the isotope's tabulated quadrupole moment Q (Stone, IAEA, INDC(NDS)-0833, 2021). A site's number counts its element's sites in the structure's order.", "Our tests had no ²H, and no ¹⁴N in a molecule. Where water or a CH₃, NH₃ or NH₄ group turns, a measured coupling is an average, and can be far smaller."], "caution": "Some of these results are doubtful; see the notes after them.", "values": {"sites": {"C1": {"Vzz_1e21_V_per_m2": 3.25, "asymmetry": 0.12}, "C2": {"Vzz_1e21_V_per_m2": 3.24, "asymmetry": 0.01}, "C3": {"Vzz_1e21_V_per_m2": 3.54, "asymmetry": 0.07}, "C4": {"Vzz_1e21_V_per_m2": 4.06, "asymmetry": 0.15}, "C5": {"Vzz_1e21_V_per_m2": -2.57, "asymmetry": 0.81}, "C6": {"Vzz_1e21_V_per_m2": 1.99, "asymmetry": 0.36}, "C7": {"Vzz_1e21_V_per_m2": 3.08, "asymmetry": 0.38}, "C8": {"Vzz_1e21_V_per_m2": 4.53, "asymmetry": 0.2}, "C9": {"Vzz_1e21_V_per_m2": 3.31, "asymmetry": 0.16}, "C10": {"Vzz_1e21_V_per_m2": 2.29, "asymmetry": 0.6}, "C11": {"Vzz_1e21_V_per_m2": 3.21, "asymmetry": 0.06}, "C12": {"Vzz_1e21_V_per_m2": 2.74, "asymmetry": 0.22}, "C13": {"Vzz_1e21_V_per_m2": 4.85, "asymmetry": 0.16}, "C14": {"Vzz_1e21_V_per_m2": 3.08, "asymmetry": 0.24}, "C15": {"Vzz_1e21_V_per_m2": 3.01, "asymmetry": 0.15}, "H1": {"Vzz_1e21_V_per_m2": 2.79, "asymmetry": 0.05, "isotope": "2H", "quadrupole_coupling_size_MHz": 0.193, "highest_NQR_line_MHz": 0.147}, "H2": {"Vzz_1e21_V_per_m2": 2.85, "asymmetry": 0.06, "isotope": "2H", "quadrupole_coupling_size_MHz": 0.197, "highest_NQR_line_MHz": 0.151}, "H3": {"Vzz_1e21_V_per_m2": 2.82, "asymmetry": 0.04, "isotope": "2H", "quadrupole_coupling_size_MHz": 0.195, "highest_NQR_line_MHz": 0.148}, "H4": {"Vzz_1e21_V_per_m2": 2.84, "asymmetry": 0.05, "isotope": "2H", "quadrupole_coupling_size_MHz": 0.196, "highest_NQR_line_MHz": 0.15}, "H5": {"Vzz_1e21_V_per_m2": 2.88, "asymmetry": 0.06, "isotope": "2H", "quadrupole_coupling_size_MHz": 0.199, "highest_NQR_line_MHz": 0.153}, "H6": {"Vzz_1e21_V_per_m2": 2.9, "asymmetry": 0.06, "isotope": "2H", "quadrupole_coupling_size_MHz": 0.2, "highest_NQR_line_MHz": 0.153}, "H7": {"Vzz_1e21_V_per_m2": 2.79, "asymmetry": 0.06, "isotope": "2H", "quadrupole_coupling_size_MHz": 0.193, "highest_NQR_line_MHz": 0.147}, "H8": {"Vzz_1e21_V_per_m2": 2.88, "asymmetry": 0.06, "isotope": "2H", "quadrupole_coupling_size_MHz": 0.199, "highest_NQR_line_MHz": 0.152}, "H9": {"Vzz_1e21_V_per_m2": 2.91, "asymmetry": 0.05, "isotope": "2H", "quadrupole_coupling_size_MHz": 0.201, "highest_NQR_line_MHz": 0.154}, "O1": {"Vzz_1e21_V_per_m2": -19.8, "asymmetry": 0.48, "isotope": "17O", "quadrupole_coupling_size_MHz": 12.3, "highest_NQR_line_MHz": 3.54}, "O2": {"Vzz_1e21_V_per_m2": -18.4, "asymmetry": 0.36, "isotope": "17O", "quadrupole_coupling_size_MHz": 11.4, "highest_NQR_line_MHz": 3.34}, "N": {"Vzz_1e21_V_per_m2": -9.92, "asymmetry": 0.26, "Vzz_axis": "at 56° to its shortest bond (to C)", "isotope": "14N", "quadrupole_coupling_size_MHz": 4.9, "highest_NQR_line_MHz": 4.0}}}, "structure": {"cell": {"a": 3.652, "b": 11.955, "c": 12.95, "alpha": 115.26, "beta": 92.2, "gamma": 94.83}, "sites": [["C", "2i", 0.0126, 0.4397, 0.1286], ["C", "2i", 0.0183, 0.3355, 0.2529], ["C", "2i", 0.0799, 0.3373, 0.1483], ["C", "2i", 0.1134, 0.563, 0.6613], ["C", "2i", 0.1214, 0.4573, 0.7861], ["C", "2i", 0.1804, 0.4596, 0.6796], ["C", "2i", 0.3147, 0.2607, 0.7383], ["C", "2i", 0.3243, 0.3536, 0.5904], ["C", "2i", 0.3272, 0.0343, 0.6812], ["C", "2i", 0.3785, 0.1571, 0.7662], ["C", "2i", 0.3913, 0.9369, 0.7083], ["C", "2i", 0.4336, 0.9164, 0.0953], ["C", "2i", 0.4413, 0.2552, 0.6276], ["C", "2i", 0.4873, 0.0383, 0.1802], ["C", "2i", 0.5027, 0.819, 0.1217], ["H", "2i", 0.0643, 0.4409, 0.0471], ["H", "2i", 0.0719, 0.2561, 0.2686], ["H", "2i", 0.1716, 0.564, 0.5804], ["H", "2i", 0.1829, 0.2586, 0.0807], ["H", "2i", 0.2324, 0.0147, 0.5944], ["H", "2i", 0.3319, 0.8979, 0.0091], ["H", "2i", 0.3537, 0.8424, 0.6414], ["H", "2i", 0.4553, 0.7233, 0.0577], ["H", "2i", 0.431, 0.1142, 0.1592], ["O", "2i", 0.3432, 0.8157, 0.4265], ["O", "2i", 0.3635, 0.3405, 0.4931], ["N", "2i", 0.1831, 0.3584, 0.8119]], "relaxed_in": "r²SCAN+rVV10", "starting_structure": "a measured one from the Crystallography Open Database"}, "ground_state": {"method": "r²SCAN+rVV10", "program": "dft", "energy_above_hull_meV_per_atom": 269, "magnetic_order": "none"}, "notes_on_the_results": {"notes": ["By Löwdin's projections, N's p orbital along the axis of Vzz holds 1.62 electrons, and the two across it 1.13 each on average. These counts move charge from anions to cations, so they compare only between sites with like neighbours, and to about 0.03 electron. In our tests such counts followed large changes of a gradient, but not always those of about 10%.", "Where the asymmetry is near 1, Vzz's sign and axis say little.", "The remaining notes are on the crystal's structure and ground state.", "Its volume ends 8% smaller than in the measured structure from which it began. The calculation leaves out thermal and zero-point expansion.", "In our tests on crystals of molecules, so narrow a gap in r²SCAN+rVV10 was typically 25 to 40% narrower than HSE06's, which may itself be too narrow."]}, "run_times": {"this_property": ["r²SCAN+rVV10 single point with electric field gradients (54 atoms, 90 k-points): 43 s on 16 vCPUs (Intel Xeon).", "r²SCAN+rVV10 single point (54 atoms, 90 k-points): 33 s on 16 vCPUs (AMD EPYC).", "Together these used 20 vCPU-minutes."]}}